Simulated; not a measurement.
{"formula": "Sr2RhPd3Ga4", "space_group": "P-4m2", "property": "relaxed structure and formation energy", "method": {"name": "r²SCAN", "program": "dft", "known_error": "On alloys and other crystals with few anions or none in our tests, it missed measured formation enthalpies by 0.05 eV per atom and volumes by 1.5% on average. Its competing phases and elements may have used one too. Put on one zero, their energies agreed within 0.13 meV per atom in nine of ten, but about one magnetic run in fifty ended in another state."}, "notes": ["A learned potential took the relaxation's first steps, and DFT finished it. No distortion of lower symmetry was looked for, except any that an order of spins or orbitals brings, so the crystal may be unstable against one.", "The hull is built from a list of measured and predicted phases of these elements, in the same method. Most of those were relaxed by a learned potential and then loosely by DFT, which in a few left the potential's cell as it was.", "In our tests the cohesive energies of 22 transition metals missed by 0.4 eV per atom on average, and a compound carries its elements' errors in proportion.", "The states at the Fermi level are averaged over about 0.1 eV.", "A label such as Pd1 counts that element's sites, in the structure's order.", "Our list of phases has no other structure of this formula, so none was compared."], "structure": {"cell": {"a": 4.334, "c": 10.424}, "sites": [["Sr", "2g", 0, 0.5, 0.2459], ["Rh", "1a", 0, 0, 0], ["Pd", "1b", 0.5, 0.5, 0], ["Pd", "2g", 0, 0.5, 0.6313], ["Ga", "1c", 0.5, 0.5, 0.5], ["Ga", "1d", 0, 0, 0.5], ["Ga", "2g", 0, 0.5, 0.8785]], "relaxed_in": "r²SCAN", "before_relaxation": {"source": "a calculated one from the Alexandria database", "space_group": "P-4m2", "cell": {"a": 4.354, "c": 10.605}, "sites": [["Sr", "2g", 0, 0.5, 0.2446], ["Rh", "1a", 0, 0, 0], ["Pd", "1b", 0.5, 0.5, 0], ["Pd", "2g", 0, 0.5, 0.6326], ["Ga", "1c", 0.5, 0.5, 0.5], ["Ga", "1d", 0, 0, 0.5], ["Ga", "2g", 0, 0.5, 0.8776]]}}, "values": {"formation_energy_eV_per_atom": -0.753, "energy_above_hull_meV_per_atom": 17, "cohesive_energy_eV_per_atom": 4.02, "band_gap_eV": 0.0, "states_at_fermi_level_per_eV_per_atom": 0.4, "unenhanced_sommerfeld_coefficient_mJ_per_K2_per_mol_of_atoms": 0.95, "density_g_per_cm3": 7.43, "volume_Å3_per_atom": 19.58, "magnetic_order": "none", "dimensions_of_bonding": 3, "is_polar": false, "nearest_neighbours_Å": {"Pd–Ga": 2.51, "Rh–Ga": 2.51, "Sr–Pd": 3.32}, "neighbours": {"Sr": "6 Pd (4 at 3.32 and 2 at 3.36 Å), 8 Ga (4 at 3.33 and 4 at 3.42 Å) and 2 Rh at 3.36 Å", "Rh": "4 Ga at 2.51 Å, 4 Pd at 3.06 Å and 4 Sr at 3.36 Å [distorted cuboctahedron]", "Pd1": "4 Ga at 2.51 Å, 4 Rh at 3.06 Å and 4 Sr at 3.36 Å [distorted cuboctahedron]", "Pd2": "5 Ga (4 at 2.56 and 1 at 2.58 Å) and 4 Sr at 3.32 Å", "Ga1 and Ga2": "4 Pd at 2.56 Å, 4 Ga at 3.06 Å and 4 Sr at 3.42 Å [distorted cuboctahedron]", "Ga3": "2 Rh at 2.51 Å, 3 Pd (2 at 2.51 and 1 at 2.58 Å) and 4 Sr at 3.33 Å"}, "lowest_mixture_of_other_formulas": [{"formula": "SrPd3Ga2", "space_group": "P6/mmm", "share_of_atoms": 0.6, "formation_energy_eV_per_atom": -0.812, "structure_is_from": "OQMD"}, {"formula": "SrRh2Ga2", "space_group": "Fddd", "share_of_atoms": 0.25, "formation_energy_eV_per_atom": -0.768, "structure_is_from": "the Materials Project"}, {"formula": "SrGa2", "space_group": "P6/mmm", "share_of_atoms": 0.15, "formation_energy_eV_per_atom": -0.602, "structure_is_from": "the Materials Project"}], "energy_above_that_mixture_meV_per_atom": 17}, "notes_on_the_results": {"notes": ["The formation energy is relative to fcc Sr (ferromagnetic in r²SCAN, unlike the real metal; the moments lower that metal by about 8 meV per Sr atom), fcc Rh, fcc Pd (ferromagnetic in r²SCAN, unlike the real metal; the moments lower that metal by about 10 meV per Pd atom) and α-Ga.", "No lower state came from starting with parallel spins."]}, "run_times": {"relaxation_and_ground_state": ["The learned potential PET-MAD, first guess at the structure, which DFT may not use (10 atoms): 13 s on 4 vCPUs (AMD EPYC).", "r²SCAN single point, 5 runs (10 atoms): from 15 s (192 k-points, light settings) to 30 s (432 k-points) on 4 vCPUs (AMD EPYC), summing to 2.0 min.", "r²SCAN relaxation (10 atoms, 196 k-points, 5 steps): 33 s on 4 vCPUs (AMD EPYC).", "r²SCAN relaxation (10 atoms, 432 k-points, 4 steps): 18 s on 16 vCPUs (AMD EPYC).", "r²SCAN single point with band energies (10 atoms, 256 k-points, bands at 115 k-points): 17 s on 16 vCPUs (AMD EPYC).", "Together these used 20 vCPU-minutes."]}}